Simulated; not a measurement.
{"title": "The resistivity that dilute P adds to WSi2", "method": "Plane-wave PAW DFT in our DFT code, at 570 eV with a Fermi–Dirac smearing of 0.1 eV. In a small cell of 81 sites, r²SCAN relaxed each defect from one or more shaken starts with no symmetry, and the lowest end was searched for lower electronic and magnetic states in each functional but LAK, which is run without spin, and only where r²SCAN finds no moment. A moment that gains under 0.01 eV is dropped. That form, and up to two within 0.2 eV of it, were then relaxed with their symmetry held in a large cell of 225 sites at the crystal's own lattice, which chose between them. The resistivity is that of a lone defect in the infinite metal, to all orders in the large cell's self-consistent potential (on 3×3×3 k-points), and is averaged over its equivalent sites and orientations. One at.% is one defect for each 100 of the crystal's atoms. PBEsol, RPBE and LAK take the same structure, scaled to their own volume of the crystal. It's the cold, dilute limit, with no phonons, clusters or Kondo effect, and with no spin–orbit coupling unless that is named.", "our tests": "In our r²SCAN tests on about ten symmetric defects in six good metals, a denser mesh or a smearing of 0.04 eV changed the resistivity by at most 2%, and a cell of half the size by at most 4% (or 5% for one very weak scatterer). On 28 impurities' places, about twice as many fresh starts of the same kinds found nothing lower by more than about 0.01 eV, but other kinds of start often did. The functionals' spread is no bound on the error. Every guest between the sites also had a separate search, which began with it in a host atom's place. That found a lower form for about one in twelve, all in compounds, and their records give that form or tell of it. About half of all the guests between the sites also had a wider search in VASP, which led to a form lower than ours for about 4% of them, so some of the rest probably have one too. Where H, B, C, N, O, F, P, S, Cl or Ar stands for a host atom, it was also searched from farther off that site. That found a lower form or pair at about one site in five, as their records say. Other guests had that search only in a few roomy hosts. About 600 of the searched sites also had a wider search in VASP, which led to a still lower form or pair at about 4% of them, so some of the rest probably have one too.", "lab check": "This method passed its lab check on elemental metals. The main method differed from the measured residual resistivities of 67 solutes and vacancies, in 12 elemental metals, by 30% on average, where our limit for passing is 35%. The 6 vacancies were off by a factor of 1.6 on average (5 too high), and the 12 solutes in cobalt by a factor of 1.6 on average (11 too low). The worst was a magnetic solute, too low by a factor of 4.9 in r²SCAN, but within a quarter in three other functionals. The main method differed from 6 less certain values, among them Ru's only two, by a factor of 2.3 on average. We found no measurement for Rh, Ir or a compound.", "host": {"formula": "WSi2", "structure": "C11b", "space group": "I4/mmm (139)", "a, b and c in r²SCAN, Å": [3.212, 3.212, 7.804]}, "defects": [{"defect": "P begun between the sites, with a host atom displaced", "the added resistivity in the dilute limit, in µΩ·cm per at.%, as a mean over directions": {"r²SCAN": 84.2, "PBEsol": 69.0, "RPBE": 74.3, "LAK": 94.3}, "the methods' range, as % of their mean": 31, "that resistivity along each axis, in r²SCAN": {"a": 81.3, "c": 89.9}, "that resistivity from the small cell, in r²SCAN": {"relaxed": 130.0, "relaxed, with spin–orbit coupling": 137.0}, "the relaxed defect, in r²SCAN": {"nearest atoms' distances from it, Å (and those of their sites in the perfect crystal)": ["1 Si at 2.07 (0.74)", "2 Si at 2.32 (2.17)", "2 W at 2.36 (2.34)", "1 W at 2.52 (2.55)"], "largest move of a host atom, Å": 1.41, "swelling of the crystal at a fixed number of sites, Å³, from the stress": 19.8}, "search": {"starts": 8, "of which ended in this form": 1, "next lowest ends, in r²SCAN": [{"eV higher, in the small cell": 0.29, "nearest atoms": {"Si": 4, "W": 4}, "shortest distance, Å": 2.16}, {"eV higher, in the small cell": 0.59, "nearest atoms": {"Si": 6, "W": 2}, "shortest distance, Å": 2.13}, {"eV higher, in the small cell": 0.59, "nearest atoms": {"Si": 3, "W": 2}, "shortest distance, Å": 2.06}]}, "doubts": ["Some of these results are doubtful; see the notes after them."], "notes_on_the_results": {"doubts": ["Defects add very much in this crystal, as they do in semimetals. The value is only the slope at vanishing concentration, with the pure, cold crystal's Fermi level. A whole at.% would shift and blur the bands, and may add far less, as it may at room temperature.", "The small cell's value is 54% higher, so the large one's may not have converged.", "A host atom has moved 1.41 Å from its site, so the name says only how the defect began, and the method is less reliable for it.", "Its r²SCAN energy of formation is about 0.4 eV lower than in the small cell, and so may not have converged.", "In r²SCAN, PBEsol, RPBE and LAK the program warns that the defect's disturbance fills the supercell."]}}, {"defect": "P bound to a vacancy on the W site", "the added resistivity in the dilute limit, in µΩ·cm per at.%, as a mean over directions": {"r²SCAN": 125.0, "PBEsol": 117.0, "RPBE": 117.0, "LAK": 129.0}, "the methods' range, as % of their mean": 10, "that resistivity along each axis, in r²SCAN": {"a": 137.0, "c": 102.0}, "that resistivity from the small cell, in r²SCAN": {"relaxed": 132.0, "with the host's atoms left on their sites": 243.0, "relaxed, with spin–orbit coupling": 145.0}, "the relaxed defect, in r²SCAN": {"nearest atoms' distances from it, Å (and those of their sites in the perfect crystal)": ["2 Si at 2.26 (2.09)", "1 Si at 2.31 (2.21)", "2 Si at 2.66 (2.61)", "1 W at 2.67 (2.71)"], "largest move of a host atom, Å": 0.17, "distance from the site's middle, Å": 0.72, "swelling of the crystal at a fixed number of sites, Å³, from the stress": 6.6, "Bader charge, e": -1.41, "host atoms' median Bader charges, e": {"W": 0.1, "Si": -0.05}}, "search": {"starts": 2, "of which ended in this form": 2}, "doubts": ["Some of these results are doubtful; see the notes after them."], "notes_on_the_results": {"doubts": ["Defects add very much in this crystal, as they do in semimetals. The value is only the slope at vanishing concentration, with the pure, cold crystal's Fermi level. A whole at.% would shift and blur the bands, and may add far less, as it may at room temperature."]}}, {"defect": "P on the Si site", "the added resistivity in the dilute limit, in µΩ·cm per at.%, as a mean over directions": {"r²SCAN": 7.7, "PBEsol": 6.31, "RPBE": 6.75, "LAK": 8.67}, "the methods' range, as % of their mean": 32, "that resistivity along each axis, in r²SCAN": {"a": 7.59, "c": 7.91}, "that resistivity from the small cell, in r²SCAN": {"relaxed": 13.3, "with the host's atoms left on their sites": 16.3, "relaxed, with spin–orbit coupling": 14.3}, "the relaxed defect, in r²SCAN": {"nearest atoms' distances from it, Å (and those of their sites in the perfect crystal)": ["4 W at 2.56 (2.60)", "1 Si at 2.59 (2.55)", "1 W at 2.62 (2.64)", "4 Si at 2.67 (2.64)"], "largest move of a host atom, Å": 0.05, "swelling of the crystal at a fixed number of sites, Å³, from the stress": -0.6, "Bader charge, e": -0.79, "host atoms' median Bader charges, e": {"W": 0.1, "Si": -0.05}}, "search": {"starts": 2, "of which ended in this form": 2}, "doubts": ["Some of these results are doubtful; see the notes after them."], "notes_on_the_results": {"doubts": ["Defects add very much in this crystal, as they do in semimetals. The value is only the slope at vanishing concentration, with the pure, cold crystal's Fermi level. A whole at.% would shift and blur the bands, and may add far less, as it may at room temperature.", "The small cell's value is 73% higher, so the large one's may not have converged.", "In r²SCAN, PBEsol, RPBE and LAK the program warns that the defect's disturbance fills the supercell."]}}], "where it sits": {"about": "Each place's energy over the lowest one's, in eV, with any host atom that it replaces returned to the crystal. Vibrations are left out, and this doesn't say how much dissolves. The energies depend on the host's chemical potentials, and are given at the two outer bounds, where one of its own point defects costs nothing. A compound that forms a second phase first can stop an eV or more short of either. A functional is left out if those defects lack it, or if in it they would form by themselves. A place that is lowest at both bounds is lowest at any composition, and otherwise these don't settle it.", "at the bound that is rich in W": {"begun between the sites, with a host atom displaced": {"r²SCAN": 7.74, "PBEsol": 7.56, "RPBE": 7.13}, "bound to a vacancy on the W site": {"r²SCAN": 8.87, "PBEsol": 8.34, "RPBE": 7.79}, "on the Si site": {"r²SCAN": 0.0, "PBEsol": 0.0, "RPBE": 0.0}}, "at the bound that is rich in Si": {"begun between the sites, with a host atom displaced": {"r²SCAN": 4.99, "PBEsol": 4.93, "RPBE": 4.71}, "bound to a vacancy on the W site": {"r²SCAN": 0.61, "PBEsol": 0.45, "RPBE": 0.51}, "on the Si site": {"r²SCAN": 0.0, "PBEsol": 0.0, "RPBE": 0.0}}, "halfway between those": {"begun between the sites, with a host atom displaced": {"r²SCAN": 6.37, "PBEsol": 6.24, "RPBE": 5.92}, "bound to a vacancy on the W site": {"r²SCAN": 4.74, "PBEsol": 4.4, "RPBE": 4.15}, "on the Si site": {"r²SCAN": 0.0, "PBEsol": 0.0, "RPBE": 0.0}}}, "series": ["The resistivity of P between the sites in conductors for wiring (those whose own defects typically add over 60 µΩ·cm per at.%)", "The resistivity of foreign atoms between the sites of WSi2", "The resistivity of P in place of an atom in conductors for wiring (those whose own defects typically add over 60 µΩ·cm per at.%)", "The resistivity of foreign atoms on the W site of WSi2", "The resistivity of foreign atoms on the Si site of WSi2"], "structures, in r²SCAN": {"crystal": {"primitive vectors, Å": [[0.0, -3.2116, 0.0], [-3.2116, 0.0, 0.0], [1.6058, -1.6058, -3.902]], "atoms, Å": ["W 0 0 0", "Si -1.6058 -1.6058 -1.289", "Si 0 -3.2116 -2.6131"], "supercell, in primitive vectors": [[0, 5, 0], [-5, 0, 0], [-4, -1, 3]]}, "P begun between the sites, with a host atom displaced": {"place in the crystal, Å": [0.0, -2.494, -2.447], "nearest atoms, from there": ["P 0 0 0", "Si 0 -2.054 0.275", "Si -1.706 0.986 1.221", "Si 1.706 0.986 1.221", "W 1.626 0.908 -1.448", "W -1.626 0.908 -1.448", "W 0 -0.64 2.442", "Si 0 2.63 -0.145", "Si 0 -0.757 -2.714", "W 1.676 -2.385 -1.488", "W -1.676 -2.385 -1.488", "Si -1.972 -2.358 1.21", "Si 1.972 -2.358 1.21", "Si -3.246 -0.683 -0.186", "Si 3.246 -0.683 -0.186", "W 0 2.53 2.464", "Si 0 2.515 -2.749", "Si -3.234 2.526 -0.165", "Si 3.234 2.526 -0.165", "W -3.24 -0.679 2.459", "W 3.24 -0.679 2.459", "Si 1.615 0.92 3.757", "Si -1.615 0.92 3.757", "Si 0 -4.269 -0.202", "Si -3.222 -0.72 -2.756", "Si 3.222 -0.72 -2.756"]}, "P bound to a vacancy on the W site": {"place in the crystal, Å": [0.0, 0.0, 0.0], "nearest atoms, from there": ["P 0 0.538 0.471", "Si -1.571 -1.566 -1.258", "Si 1.571 -1.566 -1.258", "Si 0 -0.024 -2.595", "Si 1.645 -1.651 1.238", "Si -1.645 -1.651 1.238", "Si -1.667 1.597 -1.31", "Si 1.667 1.597 -1.31", "Si 0 0.069 2.729", "Si 1.755 1.658 1.36", "Si -1.755 1.658 1.36", "W 0 3.17 0.011", "W 0 -3.218 -0.007", "W -3.25 -0.014 -0.008", "W 3.25 -0.014 -0.008", "Si 0 -3.206 2.596", "Si 0 3.197 -2.61", "Si 0 -3.216 -2.614", "Si 3.231 -0.005 2.609", "Si -3.231 -0.005 2.609", "Si -3.229 -0.015 -2.62", "Si 3.229 -0.015 -2.62", "Si 0 3.234 2.637", "W 1.597 -1.589 3.872", "W -1.597 -1.589 3.872", "W 1.611 1.601 -3.895", "W -1.611 1.601 -3.895"]}, "P on the Si site": {"place in the crystal, Å": [-1.606, -1.606, -1.289], "nearest atoms, from there": ["P 0 0 0.032", "W 1.585 -1.585 1.272", "W -1.585 -1.585 1.272", "W 1.585 1.585 1.272", "W -1.585 1.585 1.272", "W 0 0 -2.589", "Si 0 0 2.624", "Si 1.625 1.625 -1.333", "Si -1.625 1.625 -1.333", "Si 1.625 -1.625 -1.333", "Si -1.625 -1.625 -1.333", "Si 0 -3.226 -0.002", "Si 0 3.226 -0.002", "Si -3.226 0 -0.002", "Si 3.226 0 -0.002", "Si 0 3.212 2.575", "Si -3.212 0 2.575", "Si 3.212 0 2.575", "Si 0 -3.212 2.575", "W 0 3.208 -2.61", "W 3.208 0 -2.61", "W -3.208 0 -2.61", "W 0 -3.208 -2.61", "Si 1.603 1.603 -3.901", "Si -1.603 1.603 -3.901", "Si 1.603 -1.603 -3.901", "Si -1.603 -1.603 -3.901"]}}, "run_times": ["r²SCAN relaxation of the perfect crystal in our DFT code (3 atoms): 11 s on 8 vCPUs (AMD EPYC).", "r²SCAN relaxations from several starts, without symmetry, in our DFT code, 3 runs (81 to 82 atoms): 339 to 1,309 s each on 16 vCPUs (AMD EPYC).", "r²SCAN search for lower electronic states in our DFT code, 3 runs (81 to 82 atoms): 628 to 1,370 s each on 16 vCPUs (AMD EPYC 9755, Intel Xeon).", "PBEsol stresses of the perfect crystal, for its volume, in our DFT code (3 atoms): 13 s on 8 vCPUs (AMD EPYC).", "PBEsol search for lower electronic states in our DFT code, 3 runs (81 to 82 atoms): 124 to 268 s each on 16 vCPUs (AMD EPYC, Intel Xeon 6975P-C).", "RPBE stresses of the perfect crystal, for its volume, in our DFT code (3 atoms): 18 s on 8 vCPUs (AMD EPYC).", "RPBE search for lower electronic states in our DFT code, 3 runs (81 to 82 atoms): 172 to 697 s each on 16 vCPUs (AMD EPYC, AMD EPYC 9755, Intel Xeon 6975P-C).", "r²SCAN relaxation in our DFT code, 3 runs (225 to 226 atoms): 455 to 879 s each on 16 vCPUs (Intel Xeon, Intel Xeon 6975P-C).", "r²SCAN residual resistivity in our DFT code, 8 runs (81 to 226 atoms): 116 to 808 s each on 16 vCPUs (AMD EPYC, AMD EPYC 9755, Intel Xeon, Intel Xeon 6975P-C).", "PBEsol residual resistivity in our DFT code, 3 runs (225 to 226 atoms): 402 to 629 s each on 16 vCPUs (Intel Xeon, Intel Xeon 6975P-C).", "RPBE residual resistivity in our DFT code, 3 runs (225 to 226 atoms): 245 to 724 s each on 16 vCPUs (AMD EPYC, Intel Xeon 6975P-C).", "LAK stresses of the perfect crystal, for its volume, in our DFT code (3 atoms): 16 s on 8 vCPUs (AMD EPYC).", "LAK residual resistivity in our DFT code, 3 runs (225 to 226 atoms): 384 to 622 s each on 16 vCPUs (AMD EPYC, Intel Xeon).", "r²SCAN+SOC residual resistivity in our DFT code, in which at least one calculation stopped for want of memory, 2 runs: 415 to 1,161 s each on 16 vCPUs (Intel Xeon).", "r²SCAN+SOC residual resistivity in our DFT code, 2 runs (81 to 82 atoms): 38 to 41 s each on one H100.", "r²SCAN single point on the perfect supercell in our DFT code, 2 runs (81 to 225 atoms): 11 to 46 s each on 16 vCPUs (AMD EPYC).", "PBEsol single point on the perfect supercell in our DFT code (225 atoms): 43 s on 16 vCPUs (AMD EPYC).", "RPBE single point on the perfect supercell in our DFT code (225 atoms): 42 s on 16 vCPUs (AMD EPYC).", "r²SCAN stresses of the perfect crystal, for its volume, in our DFT code (3 atoms): 19 s on 8 vCPUs (AMD EPYC).", "r²SCAN+SOC residual resistivity in our DFT code (81 atoms): 943 s on 16 vCPUs (Intel Xeon Platinum 8488C)."]}